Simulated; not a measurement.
{"formula": "Ti4GaAl", "space_group": "C2/m", "property": "relaxed structure and formation energy", "method": {"name": "r²SCAN", "program": "dft", "known_error": "On alloys and other crystals with few anions or none in our tests, it missed measured formation enthalpies by 0.05 eV per atom and volumes by 1.5% on average. Its competing phases and elements may have used any of our builds. Put on one zero, their energies agreed within 0.13 meV per atom in nine of ten, but about one magnetic run in fifty ended in another state."}, "notes": ["A learned potential took the relaxation's first steps, and DFT finished it. No distortion of lower symmetry was looked for, except any that an order of spins or orbitals brings, so the crystal may be unstable against one.", "The hull is built from a list of measured and predicted phases of these elements, in the same method. Most of those were relaxed by a learned potential and then loosely by DFT, which in a few left the potential's cell as it was.", "In our tests the cohesive energies of 22 transition metals missed by 0.4 eV per atom on average, and a compound carries its elements' errors in proportion.", "The states at the Fermi level are averaged over about 0.1 eV.", "A label such as Ti1 counts that element's sites, in the structure's order.", "The formation energy is relative to ω-Ti (lower in r²SCAN than its usual form), α-Ga and fcc Al.", "Our list of phases has no other structure of this formula, so none was compared."], "structure": {"cell": {"a": 9.367, "b": 3.701, "c": 5.933, "beta": 108.45}, "sites": [["Ti", "4i", 0.3359, 0, 0.1666], ["Ti", "4i", 0.3361, 0, 0.6692], ["Ga", "2a", 0, 0, 0], ["Al", "2c", 0, 0, 0.5]], "relaxed_in": "r²SCAN", "before_relaxation": {"source": "a calculated one from the Alexandria database", "space_group": "C2/m", "cell": {"a": 9.37, "b": 3.731, "c": 5.936, "beta": 108.45}, "sites": [["Ti", "4i", 0.3357, 0, 0.1669], ["Ti", "4i", 0.3358, 0, 0.6684], ["Ga", "2a", 0, 0, 0], ["Al", "2c", 0, 0, 0.5]]}}, "values": {"formation_energy_eV_per_atom": -0.348, "energy_above_hull_meV_per_atom": 59, "cohesive_energy_eV_per_atom": 4.54, "band_gap_eV": 0.0, "states_at_fermi_level_per_eV_per_atom": 0.47, "unenhanced_sommerfeld_coefficient_mJ_per_K2_per_mol_of_atoms": 1.12, "density_g_per_cm3": 4.91, "volume_Å3_per_atom": 16.26, "magnetic_order": "none", "dimensions_of_bonding": 3, "is_polar": false, "nearest_neighbours_Å": {"Ti–Ga": 2.78, "Ti–Al": 2.79}, "neighbours": {"Ti1": "3 Ga (2 at 2.78 and 1 at 2.98 Å), 2 Al at 2.79 Å and 7 Ti at 2.81 to 2.98 Å [cuboctahedron]", "Ti2": "2 Ga at 2.78 Å, 3 Al (2 at 2.79 and 1 at 2.99 Å) and 7 Ti at 2.82 to 2.98 Å [cuboctahedron]", "Ga": "10 Ti (8 at 2.78 and 2 at 2.98 Å) and 2 Al at 2.97 Å [cuboctahedron]", "Al": "10 Ti (8 at 2.79 and 2 at 2.99 Å) and 2 Ga at 2.97 Å [cuboctahedron]"}, "shortest_distances_of_other_pairs_Å": {"Ga–Ga": 3.7, "Al–Al": 3.7}, "lowest_mixture_of_other_formulas": [{"formula": "Ti3Al", "space_group": "P6_3/mmc", "share_of_atoms": 0.444, "formation_energy_eV_per_atom": -0.296, "structure_is_from": "the Materials Project"}, {"formula": "Ti5Ga3", "space_group": "I4/mcm", "share_of_atoms": 0.444, "formation_energy_eV_per_atom": -0.507, "structure_is_from": "the Materials Project"}, {"formula": "TiAl", "space_group": "P4/mmm", "share_of_atoms": 0.111, "formation_energy_eV_per_atom": -0.444, "structure_is_from": "the Materials Project"}], "energy_above_that_mixture_meV_per_atom": 59}, "notes_on_the_results": {"notes": ["No lower state came from starting with parallel spins."]}, "run_times": {"relaxation_and_ground_state": ["The learned potential PET-MAD, first guess at the structure, which DFT may not use (6 atoms): 12 s on 4 vCPUs (AMD EPYC).", "r²SCAN single point, 5 runs (6 atoms): from 9 s (400 k-points, light settings) to 21 s (972 k-points) on 4 vCPUs (AMD EPYC), summing to 77 s.", "r²SCAN relaxation (6 atoms, 392 k-points, 6 steps): 10 s on 16 vCPUs (AMD EPYC).", "r²SCAN single point with band energies (6 atoms, 576 k-points, bands at 596 k-points): 9 s on 16 vCPUs (AMD EPYC).", "Together these used 11 vCPU-minutes."]}}